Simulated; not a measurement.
{"formula": "Li2PbGeS4", "space_group": "I-42m", "property": "Pockels effect", "method": {"name": "r²SCAN perturbation theory for χ⁽²⁾, the Raman tensors, the Born charges and the vibrations at Γ, in a clamped cell at 0 K and at low optical frequency", "program": "The DFT code, with our own scripts for combining those by Veithen, Gonze and Ghosez's formula", "known_error": "The error of these figures isn't known, since our tests against measurement counted no such run."}, "notes": ["A direction in square brackets is a lattice vector's.", "If spin–orbit coupling, which this response leaves out, makes the real gap narrower than r²SCAN's is without it, the electrons' response is probably larger.", "The remaining notes are on the crystal's structure and ground state.", "The gap in r²SCAN is typically 20 to 30% too narrow, by our tests.", "With spin–orbit coupling a gap in r²SCAN is usually too narrow, so it needn't be nearer the real one than the gap without."], "values": {"largest_r_pm_per_V": null, "largest_n3r_pm_per_V": null, "largest_n3r_over_the_permittivity_along_the_field_pm_per_V": null}, "structure": {"cell": {"a": 6.523, "c": 7.872}, "sites": [["Li", "4d", 0, 0.5, 0.25], ["Pb", "2a", 0, 0, 0], ["Ge", "2b", 0, 0, 0.5], ["S", "8i", 0.197, 0.197, 0.3388]], "relaxed_in": "r²SCAN", "starting_structure": "a measured one from the Crystallography Open Database"}, "ground_state": {"method": "r²SCAN", "program": "dft", "energy_above_hull_meV_per_atom": 0, "magnetic_order": "none"}, "notes_on_the_results": {"notes": ["This run failed a check, so its figures are only in these notes, as calculated, and aren't given as values. A polar vibration, at 13 cm⁻¹, is too near zero to tell whether the crystal would distort, since for such a vibration a real frequency under 20 cm⁻¹ can't be told from an imaginary one. That vibration's kinetic energy is 45% Pb, 40% S and 14% Ge.", "The electrons' response keeps r²SCAN's own gap, which is about 2.7 eV on its k-mesh, though a mesh can miss the band edges. The cell is clamped, as above its acoustic resonances, so the part that a piezoelectric strain adds is left out.", "r in pm/V, with its electrons' and its ions' parts in brackets, and x, y and z along a, b and c: r₆₃ = +13.0 (+1.59, +11.4), r₄₁ = −3.99 (+1.57, −5.56), and symmetry gives the rest.", "The largest coefficient for any polarisation of the light and direction of the field is 13.0 pm/V, for light polarised along [110] and a field along c. The clamped permittivity along that field is 39.0.", "Of that coefficient, taken as positive, the electrons give +1.59 pm/V and the ions +11.4. The ions' largest part comes from the vibration at 49 cm⁻¹ (+10.9 pm/V, with its kinetic energy 51% on Pb, 31% on S and 17% on Ge).", "The electrons' refractive index n at low frequency is 2.584 for light polarised across c and 2.595 along it. A field E changes the refractive index n by −n³rE/2.", "The product n³r reaches 225 pm/V, for about the same light and field as r.", "The ratio of n³r to the clamped permittivity along the field reaches 5.76 pm/V, for about the same light and field as r."]}, "run_times": {"this_property": ["r²SCAN DFPT Raman tensors and χ⁽²⁾ with their ground state (8 atoms, 4×4×4 k-mesh, 6×6×6 k-mesh for the density and further k-points of its own for the field's response): 33 s on 16 vCPUs (AMD EPYC).", "r²SCAN DFPT Γ-point phonons, permittivity and Born charges with their ground state (8 atoms, 5×5×5 k-mesh, further k-points of its own for the field's response): 23 s on 16 vCPUs (AMD EPYC).", "r²SCAN DFPT Γ-point phonons with their ground state (8 atoms, 7×7×7 k-mesh): 25 s on 16 vCPUs (AMD EPYC).", "Together these used 22 vCPU-minutes."]}}